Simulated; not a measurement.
{"formula": "La4Ir", "space_group": "I4_1/amd", "property": "magnetic ground state among collinear orders", "method": {"name": "r²SCAN", "program": "dft", "known_error": "On metals with no moment on V to Ni or in an f shell in our tests, it told rightly whether a magnet has a net moment or is an antiferromagnet in 4 of 7, gave moments to 7 of 18 that have no magnetic order, and made weak magnets' moments several times too large. Its competing phases and elements may have used any of our builds. Put on one zero, their energies agreed within 0.13 meV per atom in nine of ten, but about one magnetic run in fifty ended in another state."}, "notes": ["The moments are spins alone, and a site's is that within a sphere whose radius is about 0.4 of its atom's shortest bond.", "The values with spin–orbit coupling rest on a further run, with no atom moved and the spins started along c. All the others leave it out.", "The polarisation is averaged over about 0.1 eV."], "caution": "Some of these results are doubtful; see the notes after them.", "values": {"magnetic_order": "ferromagnetic", "kind_of_order_is_decided_in_this_method": false, "net_moment_μB_per_formula_unit": 0.79, "magnetisation_T": 0.052, "site_moments_μB": {"La": 0.06}, "spin_polarisation_at_fermi_level_percent": 15, "with_spin_orbit": {"net_spin_moment_μB_per_formula_unit": 0.78}, "without_it_on_the_same_k_points": {"net_spin_moment_μB_per_formula_unit": 0.81}, "list_of_orders": [{"order": "parallel spins", "energy_meV_per_magnetic_atom": -5.6}, {"order": "no moments", "energy_meV_per_magnetic_atom": 0}]}, "structure": {"origin_choice": 2, "cell": {"a": 8.964, "c": 8.776}, "sites": [["La", "16h", 0, 0.0476, 0.2079], ["Ir", "4a", 0, 0.75, 0.125]], "relaxed_in": "r²SCAN", "starting_structure": "a calculated one, made by putting other elements into a structure from the Materials Project or the Crystallography Open Database and relaxing it with the learned potential PET-OMat"}, "ground_state": {"method": "r²SCAN", "program": "dft", "energy_above_hull_meV_per_atom": 0}, "notes_on_the_results": {"notes": ["By their coarse meshes of k-points, the list's energies can be several meV off.", "The magnetic order is undecided, since a rougher run with opposed spins, which are slight within the atomic spheres, ended near or below parallel spins and wasn't followed up. The values are for the lowest of the other states. DFT often gives a metal weak moments that the real one lacks, so this one's may not be real.", "No state is clearly lower than this one, of those found from eight collinear starts. The list's distances and energies, per La, are from rougher runs with fewer k-points, on the structure relaxed from parallel spins. With the two compared states relaxed and with the full k-points, the best other state lies 7.8 meV per La higher. Most of the moment lies outside the spheres of the atoms that count as magnetic, so these energies aren't couplings between those atoms' spins. One rougher run, whose opposed spins are slight within the atomic spheres, ended 1.5 meV per La above parallel spins, and isn't counted among the other states. So parallel spins may lead by less or not at all."]}}